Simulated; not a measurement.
{"formula": "Y3Rh8Bi", "space_group": "R3m", "property": "Bader charges", "method": {"name": "r²SCAN, with Bader's analysis of the density", "program": "our DFT code", "known_error": "In our tests on over 100 crystals, our DFT code's and VASP's mean charges of an element differed by 0.01 e in the median, and by about 0.3 e at most, in perchlorates, where our DFT code's match a calculation with all the electrons."}, "notes": ["Sites are numbered by element in the order of the structure's list, and are given only where an element's atoms differ by 0.05 e or more.", "A Bader charge is not an oxidation state: in a salt it's usually smaller, and in an alloy it also counts how the atoms share the space.", "Our own script averages the atoms' charges, and gives any maximum of the density on a bond between two like atoms of a non-metal or metalloid to those atoms.", "Electrons between the atoms, as in an electride, count as an atom's unless the density has a maximum there.", "The values leave out spin–orbit coupling."], "structure": {"cell": {"a": 5.308, "c": 25.952}, "sites": [["Y", "3a", 0, 0, 0], ["Y", "3a", 0, 0, 0.1272], ["Y", "3a", 0, 0, 0.5068], ["Rh", "3a", 0, 0, 0.3149], ["Rh", "3a", 0, 0, 0.8151], ["Rh", "9b", 0.1666, 0.8334, 0.3991], ["Rh", "9b", 0.1676, 0.8324, 0.8979], ["Bi", "3a", 0, 0, 0.6307]], "relaxed_in": "r²SCAN", "starting_structure": "a calculated one from the Alexandria database"}, "values": {"mean_charges_e": {"Y": 1.69, "Rh": -0.67, "Bi": 0.3}, "charges_of_unlike_sites_e": {"Rh1": -0.55, "Rh2": -0.76, "Rh3": -0.71, "Rh4": -0.64}, "mean_basin_volumes_Å3": {"Y": 14.4, "Rh": 18.3, "Bi": 21.8}}, "ground_state": {"method": "r²SCAN", "program": "our DFT code", "energy_above_hull_meV_per_atom": 29, "magnetic_order": "none"}, "run_times": {"this_property": ["Our DFT code, r²SCAN single point with Bader charges (12 atoms, 500 k-points): 58 s on 4 vCPUs (AMD EPYC)."]}}